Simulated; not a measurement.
{"formula": "Ca2RuO4", "space_group": "Pbca", "property": "lattice thermal conductivity", "of": {"temperature_K": 300}, "method": {"name": "the phonons' Boltzmann equation with three-phonon, four-phonon and isotope scattering but none by spins, and wave-like tunnelling between branches, on forces from r²SCAN", "program": "The DFT code, phono3py 4.13 and FourPhonon 1.3, with our own scripts for the force constants", "known_error": "In our test of r²SCAN near 300 K on 44 crystals that are bonded in three dimensions, it lay typically 13% above single crystals' measured values and 50% above polycrystals', and one in ten was off by a factor of 2. None of those was a metal or a magnet, or held hydrogen."}, "notes": ["The conductivity is a mean over directions, for the perfect lattice as it is at 0 K, whether or not that survives to this temperature.", "The force constants were fitted to the forces in 50 randomly displaced supercells, with Born charges found by perturbation theory with PBEsol+U, on the crystal as relaxed in that.", "The forces are those of the antiferromagnetic state that was calculated, at 0 K. Heat that the spins carry is left out, and so is their scattering of phonons. That scattering would lower the lattice's part, above all where the spins are disordered. In our test at 300 K, MnF₂, MnO and MnTe, and NiO and Fe₂O₃ with a U, came out at 0.7 to 1.4 times their measured conductivities, but Cr₂O₃ at 3.4 times.", "The strongest bonds set the cubic forces' share, which says little of a loosely held atom.", "The carriers' medians are weighted by the heat that each mode carries, and that of the free path needn't be the product of the other two. These medians follow whichever modes still carry the heat, so more scattering can raise them.", "Branches are counted from the lowest at each wavevector.", "The phonons' mesh has 189 wavevectors, and a listed mode's share of the heat is that of all its equivalent wavevectors together. The modes nearest Γ also stand for the longer waves that the mesh misses, so their shares, and those of the lowest frequencies, depend on the mesh.", "Tunnelling between branches is in the conductivity, and is left out of the shares of the heat and of the medians. Tunnelling isn't calculated again for any figure in grains, with one isotope or without four-phonon scattering.", "The grains' walls are taken to scatter every phonon.", "The heat capacity and the diffusivity too are the vibrations' alone.", "Wavevectors q are in the reciprocal axes of the conventional cell.", "The remaining notes are on the crystal's structure and ground state.", "r²SCAN can choose the wrong magnetic order, or give one to a crystal that really has none."], "caution": "The crystal's structure or ground state is in some doubt; see the notes after the results.", "values": {"conductivity_W_per_m_K": 6.7, "conductivity_by_axis_W_per_m_K": {"a": 6.8, "b": 6.5, "c": 6.8}, "isotopically_pure_conductivity_W_per_m_K": 6.8, "conductivity_in_100_nm_grains_W_per_m_K": 4.7, "lattice_thermal_diffusivity_mm2_per_s": 2.6, "isochoric_heat_capacity_MJ_per_m3_K": 2.59, "heat_carriers": {"median_free_path_nm": 35, "median_speed_km_per_s": 3.3, "median_lifetime_ps": 9.3, "percent_of_heat_capacity_that_carries_half_the_heat": 0.78}, "frequency_below_which_heat_is_carried_cm-1": {"50%": 72, "90%": 214}, "percent_of_heat_by_frequency_cm-1": {"0 to 50": 30, "50 to 100": 42, "100 to 150": 9, "150 to 200": 7, "200 to 250": 5, "250 to 300": 3, "over 300": 4}, "percent_of_heat_by_branch": {"1": 20, "2": 22, "3": 13, "4": 8, "5": 12, "6": 2, "7 to 84": 24}, "modes_that_carry_the_most_heat": [{"branch": 5, "at": "q = (1/9, 1/7, 1/3)", "equivalent_wavevectors": 8, "frequency_cm-1": 98, "speed_km_per_s": 6.0, "lifetime_ps": 8.4, "percent_of_heat": 3.5}, {"branch": 1, "at": "q = (1/9, 0, 0)", "equivalent_wavevectors": 2, "frequency_cm-1": 26, "speed_km_per_s": 3.8, "lifetime_ps": 82, "percent_of_heat": 3.3}, {"branch": 2, "at": "q = (0, 0, 1/3)", "equivalent_wavevectors": 2, "frequency_cm-1": 36, "speed_km_per_s": 3.7, "lifetime_ps": 48, "percent_of_heat": 3.0}, {"branch": 2, "at": "q = (1/9, 1/7, 0)", "equivalent_wavevectors": 4, "frequency_cm-1": 39, "speed_km_per_s": 3.7, "lifetime_ps": 35, "percent_of_heat": 2.8}, {"branch": 5, "at": "q = (1/9, 0, 1/3)", "equivalent_wavevectors": 4, "frequency_cm-1": 81, "speed_km_per_s": 6.3, "lifetime_ps": 10, "percent_of_heat": 2.8}, {"branch": 3, "at": "q = (1/9, 1/7, 0)", "equivalent_wavevectors": 4, "frequency_cm-1": 72, "speed_km_per_s": 6.1, "lifetime_ps": 13, "percent_of_heat": 2.8}, {"branch": 1, "at": "q = (0, 0, 1/3)", "equivalent_wavevectors": 2, "frequency_cm-1": 32, "speed_km_per_s": 3.3, "lifetime_ps": 52, "percent_of_heat": 2.6}, {"branch": 3, "at": "q = (1/9, 0, 0)", "equivalent_wavevectors": 2, "frequency_cm-1": 39, "speed_km_per_s": 5.5, "lifetime_ps": 30, "percent_of_heat": 2.5}], "heat_capacity_weighted_anharmonic_linewidth_percent_of_frequency": 1.9, "cubic_forces_at_classical_thermal_displacements_percent_of_harmonic": 17, "four_phonon_percent_of_heat_carrying_phonons_scattering": 4, "tunnelling_percent_of_conductivity": 8}, "measured": ["The measured thermal conductivity of the lattice is 1.8 W/(m K), along c, at room temperature, by time-domain thermoreflectance, on a single crystal (Kawasaki et al., Journal of the Physical Society of Japan, 2021). In this crystal's measurements the axes have been renamed where needed, so that a, b and c should be those of about 5.39, 5.60 and 11.77 Å. The papers and the calculated cell may name them otherwise.", "Defects scatter too, so a real sample's value tends to lie below a perfect crystal's.", "Measured: thermal conductivity 5.1 W/(m K) (single crystal, in the basal plane, 295 K)."], "structure": {"cell": {"a": 5.355, "b": 5.73, "c": 11.631}, "sites": [["Ca", "8c", -0.0004, 0.0677, 0.3532], ["Ru", "4a", 0, 0, 0], ["O", "8c", 0.0754, 0.0247, 0.8357], ["O", "8c", 0.1897, 0.1965, 0.5295]], "relaxed_in": "r²SCAN", "starting_structure": "a measured one from the Crystallography Open Database"}, "ground_state": {"method": "r²SCAN", "program": "dft", "energy_above_hull_meV_per_atom": 21, "magnetic_order": "antiferromagnetic"}, "notes_on_the_results": {"notes": ["The conductivity would be 4% higher without four-phonon scattering, and 1% lower in the relaxation-time approximation.", "Our own correction for the longest sound waves, which phono3py's mesh samples poorly, gives 15% of the conductivity.", "A separate calculation of its harmonic spectrum, by frozen waves, found no imaginary mode at its own wavevectors.", "The remaining notes are on the crystal's structure and ground state.", "Without a U, the gap in r²SCAN of a compound with moments on an open d shell can be several times too narrow.", "The ground state leaves out spin–orbit coupling, which is strong on Ru, and can change or remove the moments, and with them the order and any gap."]}, "run_times": {"this_property": ["Drawing of randomly displaced supercells: 3 s on 4 vCPUs (AMD EPYC).", "r²SCAN single point, 54 runs (spin-polarised): from 53 s (84 atoms, 12 k-points) to 5.6 min (140 atoms, 16 k-points) on 16 vCPUs, summing to 1.9 h.", "PBEsol+U single point, 2 runs (28 atoms, 24 k-points, spin-polarised): 22 to 25 s each on 4 vCPUs (AMD EPYC).", "PBEsol+U single point (28 atoms, 120 k-points, spin-polarised): 24 s on 16 vCPUs (AMD EPYC).", "PBEsol+U search for the lowest filling of the orbitals (28 atoms, 8 k-points, spin-polarised, light settings): 90 s on 4 vCPUs (AMD EPYC).", "PBEsol+U relaxation (28 atoms, 24 k-points, spin-polarised, 6 steps): 18 s on 16 vCPUs (AMD EPYC).", "PBEsol+U single point with band energies, 3 runs (28 atoms, 120 k-points, spin-polarised): from 22 s (bands at 17 k-points) to 37 s (bands at 72 k-points) on 16 vCPUs (AMD EPYC), summing to 89 s.", "PBEsol+U DFPT permittivity and Born charges with their ground state (28 atoms, 64 k-points, 64-point k-mesh for the field's response in a reduced basis, spin-polarised): 7.8 min on 16 vCPUs (AMD EPYC).", "phono3py and FourPhonon, phonon Boltzmann transport with three-phonon scattering and randomly sampled four-phonon processes, after a fit of force constants to given forces (28 atoms, 189 three-phonon q-points): 4.6 min on 16 vCPUs (AMD EPYC).", "Together these used 35 vCPU-hours."]}}